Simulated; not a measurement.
{"formula": "Ti", "space_group": "P6_3/mmc", "property": "a calculation that gave no result", "of": {"calculation": "a core-hole calculation", "settings": {"element": "Ti", "functional": "hse06"}}, "method": {"name": "a core-hole calculation in HSE06, for the crystal as relaxed in r²SCAN", "program": "dft"}, "notes": ["The remaining notes are on the crystal's structure and ground state.", "A real form can lie above another if it is made at high pressure or temperature. DFT can also misrank two forms, as r²SCAN puts rutile above anatase, and hcp Co above bcc."], "caution": "The crystal's structure or ground state is in some doubt; see the notes after the results.", "structure": {"cell": {"a": 2.936, "c": 4.638}, "sites": [["Ti", "2c", "1/3", "2/3", 0.25]], "relaxed_in": "r²SCAN", "starting_structure": "a measured one from the Crystallography Open Database"}, "ground_state": {"method": "r²SCAN", "program": "dft", "energy_above_hull_meV_per_atom": 22, "magnetic_order": "none"}, "notes_on_the_results": {"notes": ["The DFT code gave no binding energy, since with the hole the supercell's moments or occupations changed by more than it allows for a hole.", "The remaining notes are on the crystal's structure and ground state.", "The crystal lies 22 meV per atom above another structure of this formula, one from the Materials Project in space group P6/mmm."]}, "run_times": {"this_calculation": ["HSE06 single point (2 atoms, 1,152 k-points): 24 s on 16 vCPUs (AMD EPYC).", "HSE06 ΔSCF core-level binding energy from a ground state and a spin-polarised core-hole run, with its final state rejected (36 atoms, 4×4×4 k-mesh): 69 min on 32 vCPUs (AMD EPYC).", "Together these used 37 vCPU-hours."]}}